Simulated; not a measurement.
{"formula": "CsH", "space_group": "Fm-3m", "property": "phonon spectrum", "method": {"name": "harmonic phonons by finite displacements in r²SCAN+rVV10", "program": "The DFT code for the forces and phonopy 4.13 for the interpolation, with our own scripts for the force constants and sums", "known_error": "In our tests of r²SCAN on insulators without moments, the highest optical frequency at Γ, without any longitudinal shift, was typically 1.3% from the measured one (91 crystals) and the entropy at 298 K 1.2% (62), with nine in ten within about 6 and 4%, but one soft polar mode was 30% too low."}, "notes": ["The force constants are from frozen waves at 16 distinct wavevectors, on a superlattice that is at least 26 Å across.", "The LO–TO splitting is from Born charges and ε∞ found by perturbation theory with r²SCAN.", "The optical frequencies at Γ are without the shift of the longitudinal modes.", "The sums over the modes are given whether or not the crystal survives to each temperature, and leave out anharmonicity and thermal expansion.", "An instability between the calculated wavevectors could be missed, as could a weak one to a uniform strain.", "The Debye temperature is that of a Debye spectrum with the same mean frequency, and can lie far from the usual one, which rests on the sound waves.", "The dispersion's lines are in the reciprocal axes of the conventional cell, and run from Γ up to the wave that doubles the primitive cell. A point with * is interpolated, which is least sure for the lowest branches, and can make a real mode imaginary. At ζ = 0 the longitudinal modes have their shift for that direction.", "The remaining notes are on the crystal's structure and ground state.", "A real form can lie above another if it is made at high pressure or temperature. DFT can also misrank two forms, as r²SCAN puts rutile above anatase, and hcp Co above bcc.", "The gap in r²SCAN+rVV10 is typically 20 to 30% too narrow, by our tests."], "structure": {"cell": {"a": 6.288}, "sites": [["Cs", "4a", 0, 0, 0], ["H", "4b", 0.5, 0.5, 0.5]], "relaxed_in": "r²SCAN+rVV10", "starting_structure": "a measured one from the Crystallography Open Database"}, "values": {"has_imaginary_modes": false, "highest_frequency_cm-1": 727, "optical_frequencies_at_gamma_cm-1": [438, 438, 438], "highest_longitudinal_frequency_at_gamma_cm-1": 726, "frequencies_at_zone_boundary_cm-1": {"X": [29, 29, 59, 457, 457, 512], "L": [41, 41, 64, 532, 532, 727]}, "dispersion_cm-1": {"(ζ, 0, 0)": {"ζ = 0": [0, 0, 0, 438, 438, 726], "ζ = 1/4*": [13, 13, 35, 447, 447, 715], "ζ = 1/2*": [23, 23, 57, 455, 455, 660], "ζ = 3/4*": [27, 27, 63, 458, 458, 576], "ζ = 1": [29, 29, 59, 457, 457, 512]}, "(ζ, ζ, 0)": {"ζ = 0": [0, 0, 0, 438, 438, 726], "ζ = 1/4*": [20, 30, 39, 456, 481, 717], "ζ = 1/2*": [40, 41, 58, 483, 526, 680], "ζ = 3/4*": [38, 50, 54, 496, 504, 573], "ζ = 1": [29, 29, 59, 457, 457, 512]}, "(ζ, ζ, ζ)": {"ζ = 0": [0, 0, 0, 438, 438, 726], "ζ = 1/8*": [18, 18, 24, 453, 453, 724], "ζ = 1/4*": [31, 31, 45, 489, 489, 726], "ζ = 3/8*": [38, 38, 59, 519, 519, 726], "ζ = 1/2": [41, 41, 64, 532, 532, 727]}}, "density_of_states": {"bin_width_cm-1": 40, "percent_of_modes": [19, 31, 0, 0, 0, 0, 0, 0, 0, 0, 0, 9, 20, 6, 2, 3, 4, 5, 1]}, "mean_frequency_cm-1": 295, "mean_frequency_by_element_cm-1": {"Cs": 45, "H": 546}, "debye_temperature_of_the_mean_frequency_K": 567, "widest_gap_cm-1": 374, "branch_groups": [{"branches": 3, "range_cm-1": [0, 64], "kinetic_energy_percent": {"Cs": 100}}, {"branches": 3, "range_cm-1": [438, 727], "kinetic_energy_percent": {"H": 100}}], "zero_point_energy_meV_per_atom": 54.9, "vibrational_free_energy_meV_per_atom": {"50 K": 53, "100 K": 45, "200 K": 19, "298 K": -14, "600 K": -152, "1000 K": -392}, "vibrational_entropy_J_per_K_mol_atoms": {"50 K": 10.9, "100 K": 19.0, "200 K": 28.8, "298 K": 36.0, "600 K": 51.2, "1000 K": 63.4}, "isochoric_heat_capacity_J_per_K_mol_atoms": {"50 K": 10.9, "100 K": 12.4, "200 K": 16.4, "298 K": 19.6, "600 K": 23.3, "1000 K": 24.3}, "isochoric_specific_heat_at_298_K_J_per_g_K": 0.293, "mean_on_site_force_constant_N_per_m": {"Cs": 20, "H": 18}, "rms_displacement_along_one_axis_at_298_K_Å": {"Cs": 0.197, "H": 0.232}, "rms_displacement_along_one_axis_at_0_K_Å": {"Cs": 0.056, "H": 0.179}}, "measured": ["Measured: heat capacity 40.6 J/(mol K) (298 K)."], "ground_state": {"method": "r²SCAN+rVV10", "program": "dft", "energy_above_hull_meV_per_atom": 6, "magnetic_order": "none"}, "notes_on_the_results": {"notes": ["The zone's boundary is listed only where a wave doubles the cell. The softest mode there has 99% of its kinetic energy on Cs, and moves the atoms mostly across the wavevector.", "The remaining notes are on the crystal's structure and ground state.", "The crystal lies 6 meV per atom above another structure of this formula, one from the Materials Project in space group Pm-3m."]}, "run_times": {"this_property": ["r²SCAN+rVV10 single point, 28 runs: from 5 s (2 atoms, 6×6×6 k-mesh) to 20 s (12 atoms, 36 k-points) on 4 vCPUs (AMD EPYC), summing to 6.5 min.", "r²SCAN DFPT permittivity and Born charges with their ground state (2 atoms, 6×6×6 k-mesh, further k-points of its own for the field's response): 11 s on 4 vCPUs (AMD EPYC).", "phonopy, phonon spectrum and thermal properties from given force constants (2 atoms): 2 s on 4 vCPUs (AMD EPYC).", "phonopy, phonon density of states from given force constants (2 atoms): 7 s on 4 vCPUs (AMD EPYC).", "phonopy, phonon dispersion from given force constants (2 atoms): 2 s on 4 vCPUs (AMD EPYC).", "Together these used 28 vCPU-minutes."]}}